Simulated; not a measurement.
{"formula": "Cs2CoCl4", "space_group": "Pnma", "property": "phonon spectrum", "method": {"name": "harmonic phonons by finite displacements in r²SCAN+U+rVV10", "program": "The DFT code for the forces and phonopy 4.13 for the interpolation, with our own scripts for the force constants and sums", "known_error": "In our tests of r²SCAN on magnetic insulators, mostly with a U, the highest optical frequency at Γ, without any longitudinal shift, was typically 1% from the measured one and at worst 35% (17 crystals), and the entropy, which lacks the spins' part, up to 22% too low (4)."}, "notes": ["The force constants are from frozen waves at 8 distinct wavevectors, on a superlattice that is at least 14 Å across.", "The LO–TO splitting is from Born charges and ε∞ found by perturbation theory with PBEsol+U, on the crystal as relaxed in PBEsol+U, with a U of 3.32 eV on Co, so the longitudinal modes and the highest frequency are less sure than the rest.", "The optical frequencies at Γ are without the shift of the longitudinal modes.", "The sums over the modes are given whether or not the crystal survives to each temperature, and leave out anharmonicity, thermal expansion and the spins' part.", "An instability between the calculated wavevectors could be missed, as could a weak one to a uniform strain.", "The Debye temperature is that of a Debye spectrum with the same mean frequency, and can lie far from the usual one, which rests on the sound waves.", "The dispersion's lines are in the reciprocal axes of the conventional cell, and run from Γ up to the wave that doubles the primitive cell. A point with * is interpolated, which is least sure for the lowest branches, and can make a real mode imaginary. At ζ = 0 the longitudinal modes have their shift for that direction.", "Wavevectors q are in the reciprocal axes of the conventional cell.", "The remaining notes are on the crystal's structure and ground state.", "In our tests on five chlorides and bromides, the gap in r²SCAN with a U was up to 1.5 eV too narrow.", "r²SCAN+U+rVV10 can choose the wrong magnetic order, or give one to a crystal that really has none."], "caution": "The crystal's structure or ground state is in some doubt; see the notes after the results.", "structure": {"cell": {"a": 9.738, "b": 7.272, "c": 12.699}, "sites": [["Cs", "4c", 0.0234, 0.25, 0.17], ["Cs", "4c", 0.3603, 0.25, 0.8987], ["Co", "4c", 0.2635, 0.25, 0.5784], ["Cl", "4c", 0.1869, 0.25, 0.4098], ["Cl", "4c", 0.4949, 0.25, 0.6042], ["Cl", "8d", 0.172, -0.0035, 0.6535]], "relaxed_in": "r²SCAN+U+rVV10 (U = 2.3 eV on Co)", "starting_structure": "a calculated one from the Materials Project"}, "values": {"has_imaginary_modes": false, "highest_frequency_cm-1": 340, "optical_frequencies_at_gamma_cm-1": [24, 26, 29, 29, 29, 31, 32, 33, 35, 39, 40, 41, 42, 44, 48, 49, 50, 51, 51, 52, 54, 54, 59, 60, 62, 63, 64, 68, 70, 72, 74, 75, 76, 77, 79, 79, 80, 82, 84, 84, 85, 88, 92, 93, 94, 108, 109, 111, 113, 115, 117, 118, 119, 126, 129, 130, 130, 131, 132, 133, 133, 143, 143, 145, 147, 284, 284, 285, 286, 312, 317, 317, 317, 320, 320, 320, 320, 320, 321, 325, 332], "highest_longitudinal_frequency_at_gamma_cm-1": 336, "frequencies_at_zone_boundary_cm-1": {"q = (0, 0, 1/2)": [16, 16, 17, 17, 28, 28, 31, 31, 32, 32, 37, 37, 40, 40, 42, 42, 44, 44, 49, 49, 50, 50, 50, 50, 55, 55, 61, 61, 64, 64, 71, 71, 74, 74, 77, 77, 77, 77, 81, 81, 82, 82, 87, 87, 90, 90, 98, 98, 109, 109, 113, 113, 115, 115, 118, 118, 130, 130, 130, 130, 132, 132, 135, 135, 142, 142, 147, 147, 284, 284, 286, 286, 314, 314, 319, 319, 320, 320, 320, 320, 323, 323, 333, 333], "q = (1/2, 0, 0)": [22, 22, 23, 23, 31, 31, 33, 33, 33, 33, 41, 41, 42, 42, 43, 43, 47, 47, 48, 48, 49, 49, 52, 52, 55, 55, 63, 63, 64, 64, 67, 67, 68, 68, 72, 72, 76, 76, 82, 82, 83, 83, 85, 85, 90, 90, 96, 96, 108, 108, 113, 113, 115, 115, 119, 119, 128, 128, 130, 130, 130, 130, 132, 132, 146, 146, 151, 151, 285, 285, 288, 288, 314, 314, 320, 320, 320, 320, 320, 320, 326, 326, 330, 330], "q = (1/2, 0, 1/2)": [24, 24, 27, 27, 30, 30, 31, 31, 37, 37, 39, 39, 39, 39, 41, 41, 45, 45, 49, 49, 52, 52, 53, 53, 57, 57, 60, 60, 67, 67, 67, 67, 68, 68, 73, 73, 76, 76, 82, 82, 82, 82, 83, 83, 92, 92, 92, 92, 109, 109, 113, 113, 118, 118, 119, 119, 129, 129, 129, 129, 130, 130, 132, 132, 147, 147, 148, 148, 285, 285, 288, 288, 314, 314, 319, 319, 320, 320, 320, 320, 327, 327, 328, 328], "q = (0, 1/2, 0)": [24, 24, 29, 29, 33, 33, 36, 36, 39, 39, 40, 40, 46, 46, 46, 46, 49, 49, 50, 50, 53, 53, 56, 56, 57, 57, 62, 62, 64, 64, 67, 67, 72, 72, 76, 76, 81, 81, 85, 85, 85, 85, 88, 88, 91, 91, 93, 93, 111, 111, 115, 115, 117, 117, 118, 118, 124, 124, 129, 129, 136, 136, 138, 138, 141, 141, 142, 142, 283, 283, 284, 284, 310, 310, 312, 312, 318, 318, 319, 319, 330, 330, 339, 339], "q = (0, 1/2, 1/2)": [27, 27, 27, 27, 33, 33, 35, 35, 40, 40, 40, 40, 45, 45, 46, 46, 47, 47, 50, 50, 55, 55, 57, 57, 59, 59, 62, 62, 63, 63, 64, 64, 69, 69, 75, 75, 81, 81, 84, 84, 90, 90, 90, 90, 92, 92, 93, 93, 110, 110, 113, 113, 118, 118, 118, 118, 124, 124, 129, 129, 135, 135, 139, 139, 141, 141, 143, 143, 283, 283, 284, 284, 310, 310, 312, 312, 318, 318, 320, 320, 330, 330, 339, 339], "q = (1/2, 1/2, 0)": [29, 29, 29, 29, 38, 38, 38, 38, 42, 42, 42, 42, 45, 45, 45, 45, 53, 53, 53, 53, 57, 57, 57, 57, 59, 59, 59, 59, 64, 64, 64, 64, 72, 72, 72, 72, 81, 81, 81, 81, 88, 88, 88, 88, 92, 92, 92, 92, 111, 111, 111, 111, 119, 119, 119, 119, 127, 127, 127, 127, 135, 135, 135, 135, 142, 142, 142, 142, 285, 285, 285, 285, 311, 311, 311, 311, 319, 319, 319, 319, 334, 334, 334, 334], "q = (1/2, 1/2, 1/2)": [29, 29, 29, 29, 39, 39, 39, 39, 42, 42, 42, 42, 44, 44, 44, 44, 51, 51, 51, 51, 57, 57, 57, 57, 60, 60, 60, 60, 64, 64, 64, 64, 72, 72, 72, 72, 81, 81, 81, 81, 88, 88, 88, 88, 92, 92, 92, 92, 112, 112, 112, 112, 119, 119, 119, 119, 127, 127, 127, 127, 134, 134, 134, 134, 142, 142, 142, 142, 285, 285, 285, 285, 311, 311, 311, 311, 319, 319, 319, 319, 334, 334, 334, 334]}, "dispersion_cm-1": {"(ζ, 0, 0)": {"ζ = 0": [0, 0, 0, 24, 26, 29, 29, 29, 31, 33, 33, 35, 39, 40, 41, 42, 44, 48, 49, 50, 51, 51, 52, 54, 54, 60, 60, 62, 63, 64, 68, 70, 72, 74, 75, 76, 79, 79, 79, 80, 82, 84, 85, 85, 88, 93, 94, 101, 107, 109, 111, 113, 115, 117, 118, 119, 126, 129, 130, 130, 131, 132, 133, 134, 143, 145, 147, 156, 284, 285, 286, 286, 312, 317, 317, 320, 320, 320, 320, 320, 321, 325, 330, 334], "ζ = 1/4*": [12, 12, 25, 27, 28, 28, 31, 32, 33, 34, 36, 36, 37, 40, 41, 42, 46, 47, 47, 48, 50, 50, 52, 53, 54, 61, 62, 63, 64, 65, 65, 68, 70, 72, 73, 75, 77, 78, 80, 81, 83, 83, 86, 87, 88, 90, 96, 99, 108, 109, 112, 114, 115, 117, 118, 119, 127, 129, 130, 130, 130, 131, 133, 133, 145, 145, 148, 154, 284, 285, 287, 287, 313, 315, 318, 319, 320, 320, 320, 320, 323, 326, 329, 332], "ζ = 1/2": [22, 22, 23, 23, 31, 31, 33, 33, 33, 33, 41, 41, 42, 42, 43, 43, 47, 47, 48, 48, 49, 49, 52, 52, 55, 55, 63, 63, 64, 64, 67, 67, 68, 68, 72, 72, 76, 76, 82, 82, 83, 83, 85, 85, 90, 90, 96, 96, 108, 108, 113, 113, 115, 115, 119, 119, 128, 128, 130, 130, 130, 130, 132, 132, 146, 146, 151, 151, 285, 285, 288, 288, 314, 314, 320, 320, 320, 320, 320, 320, 326, 326, 330, 330]}, "(0, ζ, 0)": {"ζ = 0": [0, 0, 0, 24, 26, 29, 29, 29, 31, 32, 35, 37, 39, 40, 41, 42, 44, 48, 49, 50, 51, 51, 52, 54, 54, 59, 60, 62, 63, 64, 70, 72, 74, 75, 76, 77, 77, 79, 79, 82, 84, 84, 85, 88, 89, 92, 93, 94, 107, 110, 111, 113, 115, 117, 118, 119, 126, 129, 130, 131, 132, 133, 133, 138, 143, 143, 145, 147, 284, 285, 285, 286, 312, 317, 317, 317, 320, 320, 320, 320, 321, 325, 332, 336], "ζ = 1/4*": [15, 17, 26, 28, 29, 30, 31, 36, 36, 36, 40, 41, 42, 42, 43, 44, 46, 49, 50, 51, 52, 52, 52, 54, 56, 58, 58, 60, 63, 65, 67, 72, 73, 74, 74, 80, 81, 82, 82, 84, 84, 85, 86, 86, 90, 92, 92, 92, 110, 112, 113, 115, 116, 117, 118, 119, 124, 126, 128, 131, 134, 136, 137, 138, 141, 142, 143, 145, 283, 284, 284, 286, 311, 312, 314, 314, 319, 319, 320, 321, 326, 327, 335, 339], "ζ = 1/2": [24, 24, 29, 29, 33, 33, 36, 36, 39, 39, 40, 40, 46, 46, 46, 46, 49, 49, 50, 50, 53, 53, 56, 56, 57, 57, 62, 62, 64, 64, 67, 67, 72, 72, 76, 76, 81, 81, 85, 85, 85, 85, 88, 88, 91, 91, 93, 93, 111, 111, 115, 115, 117, 117, 118, 118, 124, 124, 129, 129, 136, 136, 138, 138, 141, 141, 142, 142, 283, 283, 284, 284, 310, 310, 312, 312, 318, 318, 319, 319, 330, 330, 339, 339]}, "(0, 0, ζ)": {"ζ = 0": [0, 0, 0, 24, 26, 29, 29, 31, 31, 32, 33, 35, 40, 41, 42, 43, 44, 48, 49, 50, 51, 51, 52, 54, 54, 59, 60, 62, 63, 64, 68, 71, 74, 75, 76, 77, 77, 79, 79, 80, 82, 84, 84, 85, 88, 92, 94, 103, 107, 109, 111, 113, 115, 117, 118, 119, 129, 130, 130, 131, 132, 133, 133, 134, 143, 144, 145, 147, 284, 285, 285, 287, 312, 317, 317, 320, 320, 320, 320, 320, 321, 325, 332, 332], "ζ = 1/4*": [8, 9, 17, 22, 23, 29, 30, 30, 31, 33, 34, 37, 39, 42, 42, 42, 43, 48, 49, 50, 50, 50, 51, 53, 54, 56, 60, 62, 63, 64, 69, 72, 73, 76, 76, 76, 77, 78, 80, 81, 82, 82, 87, 87, 89, 91, 95, 102, 108, 109, 112, 114, 115, 116, 118, 119, 129, 130, 130, 131, 131, 132, 134, 135, 142, 143, 146, 147, 284, 284, 285, 287, 313, 315, 318, 320, 320, 320, 320, 320, 322, 325, 333, 333], "ζ = 1/2": [16, 16, 17, 17, 28, 28, 31, 31, 32, 32, 37, 37, 40, 40, 42, 42, 44, 44, 49, 49, 50, 50, 50, 50, 55, 55, 61, 61, 64, 64, 71, 71, 74, 74, 77, 77, 77, 77, 81, 81, 82, 82, 87, 87, 90, 90, 98, 98, 109, 109, 113, 113, 115, 115, 118, 118, 130, 130, 130, 130, 132, 132, 135, 135, 142, 142, 147, 147, 284, 284, 286, 286, 314, 314, 319, 319, 320, 320, 320, 320, 323, 323, 333, 333]}}, "density_of_states": {"bin_width_cm-1": 20, "percent_of_modes": [1, 12, 19, 12, 13, 10, 10, 5, 0, 0, 0, 0, 0, 0, 5, 8, 6]}, "mean_frequency_cm-1": 123, "mean_frequency_by_element_cm-1": {"Cs": 53, "Co": 184, "Cl": 143}, "debye_temperature_of_the_mean_frequency_K": 236, "widest_gap_cm-1": 127, "branch_groups": [{"branches": 68, "range_cm-1": [0, 156], "kinetic_energy_percent": {"Cl": 54, "Cs": 35, "Co": 10}}, {"branches": 4, "range_cm-1": [283, 288], "kinetic_energy_percent": {"Cl": 95}}, {"branches": 12, "range_cm-1": [310, 340], "kinetic_energy_percent": {"Cl": 61, "Co": 39}}], "zero_point_energy_meV_per_atom": 22.9, "vibrational_free_energy_meV_per_atom": {"50 K": 21, "100 K": 12, "200 K": -18, "298 K": -60, "600 K": -233, "1000 K": -521}, "vibrational_entropy_J_per_K_mol_atoms": {"50 K": 10.4, "100 K": 21.7, "200 K": 36.3, "298 K": 45.7, "600 K": 62.7, "1000 K": 75.3}, "isochoric_heat_capacity_J_per_K_mol_atoms": {"50 K": 13.4, "100 K": 19.0, "200 K": 22.7, "298 K": 23.8, "600 K": 24.7, "1000 K": 24.8}, "isochoric_specific_heat_at_298_K_J_per_g_K": 0.358, "mean_on_site_force_constant_N_per_m": {"Cs": 27, "Co": 165, "Cl": 62}, "rms_displacement_along_one_axis_at_298_K_Å": {"Cs": 0.182, "Co": 0.146, "Cl": 0.195}, "rms_displacement_along_one_axis_at_0_K_Å": {"Cs": 0.053, "Co": 0.052, "Cl": 0.072}, "rms_displacement_by_axis_at_298_K_Å": {"Cs": {"a": 0.162, "b": 0.181, "c": 0.2}, "Co": {"a": 0.144, "b": 0.149, "c": 0.146}, "Cl": {"a": 0.177, "b": 0.198, "c": 0.21}}}, "ground_state": {"method": "r²SCAN+U+rVV10", "program": "dft", "energy_above_hull_meV_per_atom": 0, "magnetic_order": "antiferromagnetic", "kind_of_order_is_decided_in_this_method": false}, "notes_on_the_results": {"notes": ["The zone's boundary is listed only where a wave doubles the cell. The softest mode there has 53% of its kinetic energy on Cs, 33% on Cl and 14% on Co, and moves the atoms mostly along b. Cl moves furthest.", "The forces are those of its calculated antiferromagnetic order at 0 K.", "The remaining notes are on the crystal's structure and ground state.", "The magnetic order is undecided, since the lowest states are too close to rank with confidence.", "The gap depends on the order: in r²SCAN+U+rVV10 and on the same k-points, another state, with a net moment of 1.5 μB per formula unit, has a gap that is 0.06 eV narrower."]}, "run_times": {"this_property": ["r²SCAN+U+rVV10 single point, 110 runs (spin-polarised): from 28 s (28 atoms, 16 k-points) to 99 s (56 atoms, 2×2×2 k-mesh) on 16 vCPUs (AMD EPYC), summing to 2.0 h.", "PBEsol+U single point, 2 runs (28 atoms, 12 k-points, spin-polarised): 35 to 43 s each on 4 vCPUs (AMD EPYC).", "PBEsol+U single point (28 atoms, 54 k-points, spin-polarised): 35 s on 16 vCPUs (AMD EPYC).", "PBEsol+U search for the lowest filling of the orbitals (28 atoms, 4 k-points, spin-polarised, light settings): 97 s on 4 vCPUs (AMD EPYC).", "PBEsol+U relaxation (28 atoms, 12 k-points, spin-polarised, 5 steps): 30 s on 16 vCPUs (AMD EPYC).", "PBEsol+U single point with band energies, 2 runs (28 atoms, 54 k-points, spin-polarised): 66 s (bands at 19 k-points) and 1.7 min (bands at 48 k-points) on 16 vCPUs (AMD EPYC).", "PBEsol+U DFPT permittivity and Born charges with their ground state (28 atoms, 24 k-points, further k-points of its own for the field's response, spin-polarised): 2.5 min on 16 vCPUs (AMD EPYC).", "phonopy, phonon spectrum and thermal properties from given force constants (28 atoms): 4 s on 4 vCPUs (AMD EPYC).", "phonopy, phonon density of states from given force constants (28 atoms): 2 s on 4 vCPUs (AMD EPYC).", "phonopy, phonon dispersion from given force constants (28 atoms): 1 s on 4 vCPUs (AMD EPYC).", "Together these used 35 vCPU-hours."]}}